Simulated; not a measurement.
{"formula": "InAlSb2", "space_group": "I-42d", "property": "Mössbauer parameters", "of": {"nucleus": "121Sb"}, "method": {"name": "r²SCAN+rVV10", "program": "dft", "known_error": "In our tests its isomer shifts missed 16 measured ones by 0.5 mm/s on average, and its quadrupole couplings missed 83 measured ones of various elements, three of them Sb's, by 10% in the median."}, "notes": ["The parameters are for atoms at rest. The coupling is eQVzz, for a tabulated quadrupole moment Q of −543 mb (Stone, IAEA, INDC(NDS)-0833, 2021).", "The isomer shift is against InSb, from the density at the nucleus by a straight line that is fitted to measured shifts. In our tests that line put InSb itself at +0.47 mm/s, and not at zero. How well it ranks similar crystals hasn't been tested.", "Spin–orbit coupling is left out, which can move the gradients at and beside In and Sb. In our tests it moved some heavy elements' by next to nothing, and Bi's in Bi₂Se₃ by over half.", "The remaining notes are on the crystal's structure and ground state.", "Without spin–orbit coupling, a narrow gap in r²SCAN+rVV10 of a compound of Sb, Te, Hg or Tl can be too wide as well as too narrow.", "With spin–orbit coupling a gap in r²SCAN+rVV10 is usually too narrow, so it needn't be nearer the real one than the gap without."], "structure": {"cell": {"a": 6.335, "c": 12.638}, "sites": [["In", "4a", 0, 0, 0], ["Al", "4b", 0, 0, 0.5], ["Sb", "8d", 0.271, 0.25, 0.125]], "relaxed_in": "r²SCAN+rVV10", "starting_structure": "a calculated one from the Alexandria database"}, "values": {"sites": {"Sb": {"isomer_shift_mm_per_s": 0.98, "quadrupole_coupling_mm_per_s": 2.34, "Vzz_1e21_V_per_m2": -5.34, "asymmetry": 0.8, "Vzz_axis": "at 33° to its shortest bond (to Al)"}}}, "ground_state": {"method": "r²SCAN+rVV10", "program": "dft", "energy_above_hull_meV_per_atom": 0, "magnetic_order": "none"}, "notes_on_the_results": {"notes": ["By Löwdin's projections, Sb's valence shell holds 1.44 s and 3.58 p electrons, of which the p orbital along the axis of Vzz holds 1.20 electrons, and the two across it 1.19 each on average. These counts move charge from anions to cations, so they compare only between sites with like neighbours, and to about 0.03 electron. So small an imbalance says little about the gradient. In a few test crystals an s electron was worth about −19 mm/s of shift, and a p electron +1."]}, "run_times": {"this_property": ["r²SCAN+rVV10 single point with electric field gradients (8 atoms, 147 k-points): 33 s on 4 vCPUs (Intel Xeon).", "r²SCAN+rVV10 single point (8 atoms, 147 k-points): 21 s on 4 vCPUs (AMD EPYC).", "Together these used 3.6 vCPU-minutes."]}}